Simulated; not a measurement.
{"formula": "Ti4AgAu", "space_group": "P4/mmm", "property": "relaxed structure and formation energy", "method": {"name": "r²SCAN", "program": "our DFT code", "known_error": "On alloys and other crystals with few anions or none in our tests, it missed measured formation enthalpies by 0.05 eV per atom and volumes by 1.5% on average. Its competing phases and elements may have used any of our builds. Put on one zero, their energies agreed within 0.13 meV per atom in nine of ten, but about one magnetic run in fifty ended in another state."}, "notes": ["A learned potential took the relaxation's first steps, and DFT finished it. No distortion of lower symmetry was looked for, except any that an order of spins or orbitals brings, so the crystal may be unstable against one.", "The values with spin–orbit coupling rest on a further run, with no atom moved. All the others leave it out. In our tests on six compounds, our DFT code and VASP differed by 0.01 eV per atom on average in the coupling's effect on the formation energy.", "The hull is built from a list of measured and predicted phases of these elements, in the same method. Most of those were relaxed by a learned potential and then loosely by DFT, which in a few left the potential's cell as it was.", "In our tests the cohesive energies of 22 transition metals missed by 0.4 eV per atom on average, and a compound carries its elements' errors in proportion.", "The states at the Fermi level are averaged over about 0.1 eV.", "A label such as Ti1 counts that element's sites, in the structure's order.", "The formation energy is relative to ω-Ti (lower in r²SCAN than its usual form), fcc Ag and fcc Au.", "Our list of phases has no other structure of this formula, so none was compared."], "structure": {"cell": {"a": 2.979, "c": 11.514}, "sites": [["Ti", "2g", 0, 0, 0.3332], ["Ti", "2h", 0.5, 0.5, 0.1726], ["Ag", "1a", 0, 0, 0], ["Au", "1d", 0.5, 0.5, 0.5]], "relaxed_in": "r²SCAN", "before_relaxation": {"source": "a calculated one from the Open Quantum Materials Database", "space_group": "P4/mmm", "cell": {"a": 2.995, "c": 11.405}, "sites": [["Ti", "2g", 0, 0, 0.3316], ["Ti", "2h", 0.5, 0.5, 0.1736], ["Ag", "1a", 0, 0, 0], ["Au", "1d", 0.5, 0.5, 0.5]]}}, "values": {"formation_energy_eV_per_atom": -0.204, "energy_above_hull_meV_per_atom": 72, "cohesive_energy_eV_per_atom": 4.38, "band_gap_eV": 0.0, "states_at_fermi_level_per_eV_per_atom": 0.43, "unenhanced_sommerfeld_coefficient_mJ_per_K2_per_mol_of_atoms": 1.01, "density_g_per_cm3": 8.06, "volume_Å3_per_atom": 17.03, "magnetic_order": "none", "formation_energy_with_spin_orbit_eV_per_atom": -0.216, "band_gap_with_spin_orbit_eV": 0.0, "states_at_fermi_level_with_spin_orbit_per_eV_per_atom": 0.43, "dimensions_of_bonding": 3, "is_polar": false, "nearest_neighbours_Å": {"Ti–Ti": 2.8, "Ti–Au": 2.85, "Ti–Ag": 2.9}, "neighbours": {"Ti1": "8 Ti (4 at 2.80 and 4 at 2.98 Å) and 4 Au at 2.85 Å [cuboctahedron]", "Ti2": "8 Ti (4 at 2.80 and 4 at 2.98 Å) and 4 Ag at 2.90 Å [cuboctahedron]", "Ag": "8 Ti at 2.90 Å and 4 Ag at 2.98 Å [cuboctahedron]", "Au": "8 Ti at 2.85 Å and 4 Au at 2.98 Å [cuboctahedron]"}, "lowest_mixture_of_other_formulas": [{"formula": "Ti3Au", "space_group": "Pm-3n", "share_of_atoms": 0.667, "formation_energy_eV_per_atom": -0.387, "structure_is_from": "the Materials Project"}, {"formula": "TiAg", "space_group": "P4/nmm", "share_of_atoms": 0.333, "formation_energy_eV_per_atom": -0.054, "structure_is_from": "the Materials Project"}], "energy_above_that_mixture_meV_per_atom": 72}, "notes_on_the_results": {"notes": ["The relaxed crystal is itself among the listed phases, one built by analogy with a form of Ti₄CuAg.", "No lower state came from starting with parallel spins."]}, "run_times": {"relaxation_and_ground_state": ["The learned potential PET-MAD, first guess at the structure, which DFT may not use (6 atoms): 8 s on 4 vCPUs (AMD EPYC).", "Our DFT code, r²SCAN single point, 5 runs (6 atoms): from 9 s (288 k-points, light settings) to 16 s (864 k-points) on 4 vCPUs (AMD EPYC), summing to 62 s.", "Our DFT code, r²SCAN relaxation (6 atoms, 392 k-points, 6 steps): 19 s on 4 vCPUs (AMD EPYC).", "Our DFT code, r²SCAN single point with band energies (6 atoms, 484 k-points, bands at 207 k-points): 18 s on 4 vCPUs (AMD EPYC).", "Our DFT code, r²SCAN single point with density of states (6 atoms, 200 k-points, 1,600-point k-mesh for the density of states): 20 s on 4 vCPUs (AMD EPYC).", "Our DFT code, r²SCAN+SOC single point with density of states (6 atoms, 200 k-points, 1,600-point k-mesh for the density of states): 14 s on 16 vCPUs (AMD EPYC).", "Together these used 12 vCPU-minutes."]}}